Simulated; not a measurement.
{"material": "amorphous SrO on monolayer MoSe₂", "family": "amorphous insulators on monolayer channels", "design": {"channel": "MoSe2", "host": "Sr", "guest": null, "share": 0.4, "nitrogen": 0}, "what": "one periodic stack of partly crystallised SrO and monolayer MoSe₂, with two interfaces", "formula": "Mo12Sr60H8O64Se24", "method": "A stack is periodic, with one perfect trigonal prismatic sheet of 12 formula units between the two faces of a film of the insulator. The film was melted and quenched alone by the learned potential PET-MAD, with every mass set to 25 u, and four hydrogens on each face, which extra anions balance (two H₂O in an oxide). Restraints kept it within 21 Å, the anions apart, and each hydrogen on an anion near its face. That potential, with D3's dispersion, laid the sheet on the film and set the stack's height. Then r²SCAN+rVV10 relaxed its atoms for up to about eight steps at Γ, and r²SCAN at one other k-point lined up the sheet and the film's middle by the potentials at their atoms. The insulator's edges are medians over 6 cells of the glass alone, which PET-MAD quenched and r²SCAN relaxed. They are from PBE0 with 1/ε∞ of exact exchange, in one snapshot of PET-MAD's zero-point and 300 K vibrations. The sheet is cut from the 2H crystal, as r²SCAN+rVV10 relaxes that. Its edges are the free sheet's in HSE06, each moved as spin–orbit coupling moves r²SCAN's. The code is our DFT code, but for the crystal, the spin–orbit shifts and the glass's ε∞, which are VASP's.", "check_against_measurements": {"summary": "This method failed its check, against 20 barriers for holes by photoemission on MoS₂ and WS₂ of one or more layers. A change of insulator was 1.31 eV off (root mean square), where 0.5 was allowed and predicting no change gives 1.28. The values were 1.0 eV off, and the worst, one each of TiO₂ and ZnO, 2.5 eV. Three changes of channel on silica were 0.95 eV off, against 0.57. Six conduction edges by internal photoemission were from 0.4 eV too low to 1.4 eV too high. These figures are from before hydrogen was tethered to the anions in the melt. The channel's gap, which the barrier for electrons subtracts, is unchecked, as are the density, the permittivity and the bonds.", "properties": {}}, "caveats": ["The barriers rest on the dipoles of the film's faces, which the potential and the assumed amount of hydrogen set, and the standard errors leave that out. The potential feels no long-range field, and nothing keeps a film unpolarised. So a stack's barriers are for the film's middle, between faces whose own can differ by 2 eV. An insulator that is grown on a sheet may meet it quite differently, and its screening of the sheet's gap isn't included.", "A stack has a gap if r²SCAN gives it over 0.3 eV at its one k-point. The others are averaged in, and the mean is unsound if they are the majority.", "By our own rule, a cell is partly crystallised if its cations' strongest Bragg peak is over half a perfect crystal's. Glassy ones have 0.15 to 0.4 of it, and some lie between.", "The hybrid's gaps of these glasses can miss those of real films by about 2 eV either way. Silica's is 9.9 eV against a measured 8.9 (Afanas'ev and Stesmans, 2000).", "The quick quench leaves defects in some films, such as molecules of water, or silicon with under four anions."], "caution": "Some of these results are doubtful; see the notes after them.", "this_stack": {"electron_barrier_ev": 2.369, "hole_barrier_ev": -0.043, "r2scan_gap_at_one_k_point_ev": 0.063}, "mean_of_all_stacks": {"electron_barrier_ev": 2.133, "hole_barrier_ev": 0.194, "percent_with_a_gap": 53.333}, "partly_crystallised": true, "strongest_bragg_peak_of_the_cations": 0.945, "closest_pair_across_without_hydrogen": {"atoms": "Se–Sr", "angstrom": 3.33}, "hydrogens_on_no_anion": 0, "oxygens_with_two_or_more_hydrogens": 0, "quench_ps": 15.3, "structure_from_learned_potential": {"lattice_angstrom": [[11.46, 0.0, 0.0], [-5.73, 9.924, 0.0], [0.0, 0.0, 27.507]], "sites_fractional": [["Mo", 0.1666, 0.6685, 0.0596], ["Se", 0.8337, 0.3348, 0.9996], ["Se", 0.8329, 0.3352, 0.1197], ["Mo", 0.3323, 0.0021, 0.0597], ["Se", 0.9998, 0.6693, 0.9999], ["Se", 0.0005, 0.6692, 0.1195], ["Mo", 0.1673, 0.1688, 0.0604], ["Se", 0.8336, 0.8356, 0.9999], ["Se", 0.8332, 0.8353, 0.1199], ["Mo", 0.3337, 0.5016, 0.0597], ["Se", 0.0006, 0.1684, 0.0003], ["Se", 0.0001, 0.1685, 0.1204], ["Mo", 0.4994, 0.8346, 0.0594], ["Se", 0.1667, 0.5014, 0.0001], ["Se", 0.1667, 0.5019, 0.1196], ["Mo", 0.4998, 0.3349, 0.0599], ["Se", 0.1661, 0.0024, 0.9994], ["Se", 0.167, 0.0027, 0.1203], ["Mo", 0.6668, 0.6687, 0.0598], ["Se", 0.3332, 0.3349, 0.0], ["Se", 0.3341, 0.336, 0.1202], ["Mo", 0.8342, 0.0023, 0.06], ["Se", 0.5001, 0.6681, 0.9993], ["Se", 0.4999, 0.6686, 0.1195], ["Mo", 0.6662, 0.169, 0.0596], ["Se", 0.3328, 0.8353, 0.9994], ["Se", 0.3329, 0.8351, 0.1194], ["Mo", 0.8335, 0.5015, 0.0596], ["Se", 0.4992, 0.1682, 0.9994], ["Se", 0.4996, 0.1687, 0.1193], ["Mo", 0.0008, 0.8367, 0.06], ["Se", 0.6665, 0.5017, 0.9999], ["Se", 0.6676, 0.5023, 0.1197], ["Mo", 0.0, 0.3346, 0.06], ["Se", 0.6672, 0.0018, 0.9998], ["Se", 0.6664, 0.0021, 0.1191], ["Sr", 0.5982, 0.9455, 0.2367], ["O", 0.8785, 0.0353, 0.8795], ["O", 0.9155, 0.0427, 0.3364], ["Sr", 0.9024, 0.0292, 0.4191], ["O", 0.0052, 0.8524, 0.2336], ["O", 0.7758, 0.1805, 0.2415], ["O", 0.6422, 0.2728, 0.5142], ["Sr", 0.8586, 0.5003, 0.3273], ["Sr", 0.507, 0.3879, 0.8846], ["Sr", 0.647, 0.279, 0.6097], ["O", 0.2538, 0.6324, 0.6098], ["Sr", 0.0293, 0.4098, 0.7924], ["O", 0.3833, 0.5243, 0.5147], ["O", 0.5156, 0.8972, 0.6974], ["O", 0.6133, 0.7508, 0.2438], ["Sr", 0.89, 0.0209, 0.792], ["O", 0.7161, 0.61, 0.8751], ["Sr", 0.3983, 0.0257, 0.3264], ["O", 0.0155, 0.4003, 0.3295], ["Sr", 0.1097, 0.7373, 0.6118], ["O", 0.1765, 0.7993, 0.3222], ["Sr", 0.6363, 0.2825, 0.2347], ["Sr", 0.8638, 0.9987, 0.6111], ["Sr", 0.2566, 0.6354, 0.702], ["O", 0.2675, 0.1484, 0.5154], ["O", 0.6415, 0.7816, 0.6057], ["O", 0.2927, 0.6713, 0.4212], ["Sr", 0.1453, 0.7841, 0.7953], ["Sr", 0.6289, 0.2666, 0.4181], ["Sr", 0.8077, 0.6721, 0.4248], ["Sr", 0.3711, 0.0028, 0.6978], ["Sr", 0.88, 0.5114, 0.7014], ["Sr", 0.0113, 0.3768, 0.2357], ["O", 0.335, 0.464, 0.8771], ["Sr", 0.4042, 0.535, 0.4205], ["O", 0.4401, 0.0727, 0.6124], ["O", 0.1141, 0.7158, 0.8839], ["O", 0.0007, 0.8822, 0.7844], ["Sr", 0.1742, 0.7996, 0.4125], ["O", 0.6329, 0.2713, 0.3254], ["Sr", 0.8623, 0.4968, 0.5126], ["Sr", 0.2778, 0.6326, 0.8853], ["O", 0.5598, 0.441, 0.2455], ["Sr", 0.7815, 0.6635, 0.7899], ["O", 0.1087, 0.2416, 0.7915], ["O", 0.7369, 0.6241, 0.5142], ["O", 0.2675, 0.1444, 0.3343], ["Sr", 0.4233, 0.0495, 0.515], ["O", 0.2644, 0.1484, 0.6974], ["O", 0.8917, 0.0288, 0.6961], ["O", 0.0113, 0.8982, 0.6016], ["Sr", 0.6051, 0.7401, 0.5148], ["Sr", 0.1744, 0.775, 0.2344], ["Sr", 0.004, 0.8858, 0.6979], ["Sr", 0.7384, 0.1259, 0.6993], ["O", 0.7735, 0.1507, 0.4249], ["Sr", 0.4072, 0.5283, 0.7936], ["O", 0.3998, 0.5325, 0.331], ["O", 0.2563, 0.6343, 0.7957], ["O", 0.8836, 0.5139, 0.2348], ["O", 0.5657, 0.9315, 0.5142], ["Sr", 0.6391, 0.765, 0.3316], ["O", 0.0037, 0.3775, 0.5151], ["O", 0.8373, 0.4741, 0.4136], ["O", 0.4836, 0.3708, 0.4232], ["O", 0.1492, 0.7791, 0.6986], ["O", 0.7322, 0.1204, 0.7923], ["Sr", 0.6375, 0.2741, 0.7923], ["Sr", 0.0697, 0.8819, 0.5143], ["Sr", 0.6968, 0.8027, 0.8858], ["O", 0.6466, 0.7674, 0.4244], ["O", 0.0491, 0.6808, 0.4819], ["O", 0.3952, 0.0206, 0.4217], ["Sr", 0.2645, 0.1386, 0.7913], ["Sr", 0.5314, 0.9059, 0.4212], ["Sr", 0.7521, 0.6371, 0.6058], ["O", 0.2529, 0.8508, 0.546], ["O", 0.793, 0.1662, 0.6068], ["Sr", 0.1204, 0.2521, 0.6997], ["O", 0.8905, 0.5215, 0.606], ["Sr", 0.1324, 0.2563, 0.3303], ["Sr", 0.376, 0.5088, 0.609], ["Sr", 0.5107, 0.8992, 0.7925], ["O", 0.4834, 0.3641, 0.7892], ["Sr", 0.8643, 0.5218, 0.8835], ["O", 0.1235, 0.2621, 0.4246], ["Sr", 0.0108, 0.3864, 0.608], ["O", 0.2853, 0.1619, 0.8827], ["O", 0.512, 0.8659, 0.8844], ["O", 0.0293, 0.9095, 0.4251], ["Sr", 0.4937, 0.3732, 0.6984], ["Sr", 0.4809, 0.3693, 0.3272], ["O", 0.2252, 0.6023, 0.2415], ["O", 0.8881, 0.5176, 0.7926], ["O", 0.8084, 0.6852, 0.3297], ["O", 0.1803, 0.3047, 0.2404], ["O", 0.3682, 0.9987, 0.7853], ["O", 0.034, 0.4135, 0.7017], ["Sr", 0.997, 0.3899, 0.4227], ["Sr", 0.7655, 0.1571, 0.5154], ["O", 0.4126, 0.0086, 0.2343], ["O", 0.6342, 0.768, 0.793], ["Sr", 0.4018, 0.5341, 0.2365], ["O", 0.5586, 0.9331, 0.328], ["Sr", 0.6236, 0.7571, 0.6988], ["Sr", 0.265, 0.1479, 0.4233], ["Sr", 0.5163, 0.3978, 0.5138], ["O", 0.6642, 0.2959, 0.7007], ["Sr", 0.1209, 0.238, 0.8824], ["O", 0.6694, 0.3029, 0.8788], ["O", 0.1565, 0.2806, 0.6062], ["O", 0.5306, 0.4157, 0.6066], ["O", 0.0007, 0.382, 0.884], ["Sr", 0.231, 0.6486, 0.5115], ["Sr", 0.2451, 0.6217, 0.3286], ["O", 0.7809, 0.6638, 0.6969], ["Sr", 0.1717, 0.3032, 0.5137], ["Sr", 0.7765, 0.1531, 0.329], ["Sr", 0.476, 0.8785, 0.6018], ["Sr", 0.0264, 0.9087, 0.3231], ["O", 0.4052, 0.5331, 0.7002], ["Sr", 0.2532, 0.1261, 0.6053], ["Sr", 0.7583, 0.6608, 0.2381], ["Sr", 0.7481, 0.1458, 0.8831], ["H", 0.8965, 0.5324, 0.2004], ["H", 0.0161, 0.9216, 0.2113], ["H", 0.3804, 0.0412, 0.2083], ["H", 0.1849, 0.2312, 0.2257], ["H", 0.48, 0.902, 0.9093], ["H", 0.2856, 0.0839, 0.8952], ["H", 0.007, 0.394, 0.9187], ["H", 0.121, 0.7828, 0.9066]]}, "structure_after_r2scan": {"lattice_angstrom": [[11.46, 0.0, 0.0], [-5.73, 9.924, 0.0], [0.0, 0.0, 27.507]], "sites_fractional": [["Mo", 0.1738, 0.6596, 0.0596], ["Se", 0.8401, 0.327, 0.9989], ["Se", 0.8397, 0.327, 0.1197], ["Mo", 0.3403, 0.994, 0.0594], ["Se", 0.007, 0.6611, 0.9997], ["Se", 0.007, 0.6609, 0.1195], ["Mo", 0.1742, 0.1611, 0.0595], ["Se", 0.8409, 0.8278, 0.9987], ["Se", 0.8398, 0.8274, 0.1198], ["Mo", 0.3407, 0.4936, 0.0592], ["Se", 0.007, 0.1602, 0.9991], ["Se", 0.0072, 0.1604, 0.1202], ["Mo", 0.5064, 0.8264, 0.0592], ["Se", 0.1741, 0.4935, 0.9991], ["Se", 0.1741, 0.4935, 0.12], ["Mo", 0.5075, 0.3278, 0.0592], ["Se", 0.1738, 0.9942, 0.999], ["Se", 0.1742, 0.9945, 0.12], ["Mo", 0.674, 0.6607, 0.0592], ["Se", 0.3401, 0.3275, 0.9988], ["Se", 0.3414, 0.3276, 0.12], ["Mo", 0.8412, 0.9941, 0.0594], ["Se", 0.5069, 0.6602, 0.9984], ["Se", 0.5074, 0.6605, 0.1196], ["Mo", 0.673, 0.1609, 0.0591], ["Se", 0.3398, 0.8269, 0.9991], ["Se", 0.3402, 0.8266, 0.1199], ["Mo", 0.8395, 0.4935, 0.0591], ["Se", 0.5064, 0.1604, 0.9983], ["Se", 0.5072, 0.1615, 0.1194], ["Mo", 0.0068, 0.8283, 0.0596], ["Se", 0.6738, 0.4944, 0.9985], ["Se", 0.6738, 0.4941, 0.1198], ["Mo", 0.0072, 0.3268, 0.0595], ["Se", 0.674, 0.9935, 0.999], ["Se", 0.6741, 0.9944, 0.1191], ["Sr", 0.5922, 0.9455, 0.2363], ["O", 0.8765, 0.0378, 0.8815], ["O", 0.9204, 0.0505, 0.3368], ["Sr", 0.9102, 0.041, 0.419], ["O", 0.0015, 0.8531, 0.233], ["O", 0.7706, 0.1794, 0.2394], ["O", 0.6412, 0.2753, 0.5136], ["Sr", 0.8599, 0.5051, 0.3275], ["Sr", 0.5067, 0.3919, 0.8846], ["Sr", 0.6425, 0.2775, 0.6099], ["O", 0.2567, 0.6401, 0.6096], ["Sr", 0.0268, 0.4102, 0.7925], ["O", 0.3813, 0.5265, 0.5149], ["O", 0.5191, 0.9035, 0.6984], ["O", 0.6077, 0.75, 0.2419], ["Sr", 0.8914, 0.0234, 0.7928], ["O", 0.7166, 0.6132, 0.8773], ["Sr", 0.3962, 0.0264, 0.327], ["O", 0.0115, 0.3994, 0.3269], ["Sr", 0.1081, 0.7399, 0.6111], ["O", 0.1733, 0.7996, 0.3222], ["Sr", 0.6339, 0.2847, 0.2351], ["Sr", 0.8629, 0.0006, 0.6125], ["Sr", 0.2538, 0.6364, 0.702], ["O", 0.2635, 0.1487, 0.515], ["O", 0.6419, 0.7838, 0.6065], ["O", 0.2485, 0.6323, 0.4196], ["Sr", 0.1453, 0.7872, 0.7947], ["Sr", 0.6332, 0.2741, 0.4178], ["Sr", 0.8004, 0.6754, 0.4246], ["Sr", 0.37, 0.0046, 0.6975], ["Sr", 0.8773, 0.5126, 0.7012], ["Sr", 0.0063, 0.377, 0.2351], ["O", 0.3354, 0.4696, 0.8793], ["Sr", 0.3981, 0.5341, 0.4203], ["O", 0.4331, 0.0675, 0.6104], ["O", 0.1136, 0.7224, 0.8846], ["O", 0.9977, 0.8821, 0.7846], ["Sr", 0.1715, 0.7981, 0.4141], ["O", 0.6368, 0.2788, 0.3248], ["Sr", 0.8593, 0.4989, 0.5133], ["Sr", 0.2741, 0.6366, 0.8848], ["O", 0.5533, 0.4416, 0.2433], ["Sr", 0.7808, 0.6661, 0.7907], ["O", 0.1097, 0.2445, 0.7929], ["O", 0.7336, 0.6258, 0.5141], ["O", 0.269, 0.1488, 0.3342], ["Sr", 0.4231, 0.0521, 0.5147], ["O", 0.268, 0.1544, 0.6984], ["O", 0.8927, 0.0323, 0.6977], ["O", 0.0146, 0.9047, 0.6026], ["Sr", 0.6025, 0.7413, 0.5149], ["Sr", 0.1734, 0.7819, 0.2345], ["Sr", 0.0023, 0.8864, 0.6982], ["Sr", 0.7389, 0.1291, 0.7002], ["O", 0.7656, 0.146, 0.4242], ["Sr", 0.4061, 0.5317, 0.7943], ["O", 0.396, 0.5339, 0.3292], ["O", 0.2524, 0.6338, 0.7965], ["O", 0.8751, 0.5108, 0.2344], ["O", 0.5646, 0.9344, 0.514], ["Sr", 0.6285, 0.7605, 0.3309], ["O", 0.0047, 0.3834, 0.5154], ["O", 0.8441, 0.4846, 0.4148], ["O", 0.4824, 0.3721, 0.4223], ["O", 0.1474, 0.7804, 0.6988], ["O", 0.7342, 0.1258, 0.7939], ["Sr", 0.6442, 0.2846, 0.7929], ["Sr", 0.0657, 0.8911, 0.5145], ["Sr", 0.6921, 0.8036, 0.8857], ["O", 0.6306, 0.7596, 0.4235], ["O", 0.0497, 0.6881, 0.4864], ["O", 0.3929, 0.018, 0.4207], ["Sr", 0.2673, 0.1427, 0.7919], ["Sr", 0.5465, 0.9231, 0.4213], ["Sr", 0.7478, 0.6363, 0.6063], ["O", 0.2455, 0.8513, 0.5423], ["O", 0.79, 0.1669, 0.6072], ["Sr", 0.1202, 0.2541, 0.7004], ["O", 0.8885, 0.523, 0.6069], ["Sr", 0.1348, 0.2611, 0.3295], ["Sr", 0.374, 0.5099, 0.6098], ["Sr", 0.5119, 0.9047, 0.7924], ["O", 0.4851, 0.3693, 0.7912], ["Sr", 0.866, 0.5255, 0.8841], ["O", 0.124, 0.2638, 0.4241], ["Sr", 0.0073, 0.3864, 0.6087], ["O", 0.2848, 0.165, 0.8845], ["O", 0.51, 0.8695, 0.8853], ["O", 0.0231, 0.9064, 0.4237], ["Sr", 0.4929, 0.3762, 0.6991], ["Sr", 0.4808, 0.3729, 0.327], ["O", 0.2185, 0.604, 0.2388], ["O", 0.8785, 0.5121, 0.7937], ["O", 0.7999, 0.6841, 0.3287], ["O", 0.1754, 0.3063, 0.2387], ["O", 0.3637, 0.9974, 0.7849], ["O", 0.0322, 0.4152, 0.7024], ["Sr", 0.0122, 0.407, 0.4224], ["Sr", 0.7666, 0.1617, 0.5154], ["O", 0.4087, 0.0109, 0.2335], ["O", 0.6327, 0.7694, 0.795], ["Sr", 0.3966, 0.5336, 0.2354], ["O", 0.5585, 0.9358, 0.3267], ["Sr", 0.6227, 0.7589, 0.6997], ["Sr", 0.2662, 0.1502, 0.4229], ["Sr", 0.514, 0.3996, 0.5137], ["O", 0.66, 0.2952, 0.7009], ["Sr", 0.1219, 0.242, 0.8824], ["O", 0.6689, 0.3068, 0.8816], ["O", 0.1559, 0.2847, 0.6066], ["O", 0.5273, 0.415, 0.6068], ["O", 0.0011, 0.3858, 0.8847], ["Sr", 0.2269, 0.6422, 0.5131], ["Sr", 0.2375, 0.619, 0.3271], ["O", 0.7792, 0.6654, 0.6979], ["Sr", 0.1703, 0.3049, 0.514], ["Sr", 0.7787, 0.1562, 0.3279], ["Sr", 0.4797, 0.8798, 0.6025], ["Sr", 0.0221, 0.9091, 0.3239], ["O", 0.4043, 0.5363, 0.7013], ["Sr", 0.2521, 0.1302, 0.6058], ["Sr", 0.7549, 0.6611, 0.2382], ["Sr", 0.7466, 0.1479, 0.8833], ["H", 0.8954, 0.5365, 0.2007], ["H", 0.0081, 0.926, 0.2136], ["H", 0.3749, 0.0481, 0.2096], ["H", 0.1849, 0.2317, 0.2279], ["H", 0.4732, 0.9088, 0.9071], ["H", 0.2902, 0.0879, 0.895], ["H", 0.0054, 0.3934, 0.9197], ["H", 0.1158, 0.7953, 0.9028]]}, "definitions": "The barrier for holes is the channel's valence edge less the insulator's, and that for electrons is the insulator's conduction edge less the channel's. By our own rule, the glass's valence edge passes over one filled level for every 20 anions, which in oxides usually puts it 0.2 to 0.7 eV under the highest, and with nitrogen can put it further. Its conduction edge passes over up to as many empty levels that are spread over fewer than ten atoms.", "notes_on_the_results": {"caveats": ["Half or more of this design's stacks partly crystallised, so its mean barriers aren't those of a wholly amorphous insulator."]}, "run_times": ["r²SCAN and HSE06 on the channel in our DFT code, 2 runs (3 to 12 atoms): 10 to 58 s each on 16 vCPUs (AMD EPYC).", "melt, quench and vibrations of the glass with PET-MAD, 6 runs (100 atoms): 852 to 1,405 s each on 4 vCPUs (AMD EPYC, Intel Xeon).", "r²SCAN relaxation of the glass in our DFT code, 6 runs (100 atoms): 129 to 1,080 s each on 16 vCPUs (AMD EPYC, Intel Xeon).", "levels of the glass in our DFT code, once with HSE06 and twice with dielectric-dependent PBE0, 6 runs (100 atoms): 289 to 394 s each on 16 vCPUs (AMD EPYC, Intel Xeon).", "melt and quench of the film with PET-MAD, 16 runs (132 atoms): 1,066 to 2,037 s each on 4 vCPUs (AMD EPYC, Intel Xeon).", "relaxation of the sheet on the film with PET-MAD and D3, 16 runs (168 atoms): 141 to 569 s each on 4 vCPUs (AMD EPYC, Intel Xeon).", "r²SCAN+rVV10 relaxation of the stack in our DFT code, 15 runs (168 atoms): 93 to 195 s each on 16 vCPUs (AMD EPYC, Intel Xeon).", "r²SCAN+rVV10 relaxation of the stack in our DFT code, with no result as it stopped with an error, 2 runs: 279 to 289 s each on 16 vCPUs (AMD EPYC, Intel Xeon)."]}